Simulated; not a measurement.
{"film": "amorphous In–Ga–Mg oxide (In:Ga:Mg = 1:1:1)", "defect": "one added H", "series": "Added H atoms in amorphous In–Ga–Mg oxide (In:Ga:Mg = 1:1:1), from site to site", "method": "Plane-wave PAW DFT in our DFT code, at the one k-point (¼, ¼, ¼) and at the film's own fixed lattice. r²SCAN found the structures, with the middle of a smooth cutoff at 330 eV in the searches and then at 540 eV. HSE06, DD-PBE0 and HISS are single points at those structures, at 510 eV. DD-PBE0 has 1/ε∞ = 0.3 of exact exchange, by the film's calculated ε∞, and HISS is a double range-separated hybrid. An even number of electrons was relaxed without spin, and then tested for a lower magnetic state in r²SCAN, but in the hybrids only at saddles with a narrow gap. \"HSE06, relaxed\" is no single point, but has each structure converged again in HSE06. At each charge DFT relaxed starting structures about the site, and for a full shell that stayed there a learned potential proposed more. The lowest form at the site was taken, which needn't be the lowest in the cell. Where hops were searched, it then settled, step by step, into any lower minimum that it reaches with its electrons kept, either over less than 0.2 eV or, if that minimum is no hop away, by a way no higher than its lowest hop. Values are for the settled form unless they say otherwise. H was searched throughout one sphere, of radius 3.5 Å about an O, so its forms lie at different places. At +1 it's a hydroxyl. At −1 it was searched as H⁻ on metal, and separately as a hydroxyl beside two electrons that metals trap within 4.2 Å of the H, and a level takes the lower of those in each method unless it says otherwise. That second search mostly began by drawing two metals together as the O between them made way, or by making room for a lone pair on any Sn, Sb or Ge. It had no learned potential, hops or settling, so how fast its form arises is unknown, and charge 0 wasn't started from it. A formation energy has the Fermi level at the conduction edge, counts O from ½O₂ and H from ½H₂ at rest, and has Kumagai and Oba's correction for a charge's images. A level (q/q′) is the Fermi level at which those charges tie. Levels are counted from the same method's conduction edge in the perfect cell, with its atoms at rest, so a negative one is in the gap and a positive one in the band. That edge is at Γ, from a 2×2×2 mesh. Electrons that spread over more than a quarter of the atoms are the band's, and give no value. Atoms' shares and charges, lengths and harmonic wavenumbers are r²SCAN's. A free energy adds the ideal gas and three modes for each atom that comes or goes, and no other change in the film's vibrations or edges. To see whether the glass itself had relaxed, each full shell's form was undone, with any missing O put back in the best of up to 25 holes. A form one hop away wasn't, and may include such a gain. It's the end of one of the lowest few hops, and others may end lower. A metal counts as bonded to O and to H within 2.65 and 2.45 Å for In, 2.35 and 2.2 Å for Ga and 2.65 and 2.45 Å for Mg. A bond to O is broken or made if it passes that by 0.15 Å on both sides. Coordinates are in Å from the O, the vacant site, the H or the middle of two H.", "film's_making": "The film is modelled by 6 cubic and periodic cells of 154 atoms, with no surface and no hydrogen of their own. They're fully oxidised (In at +3, Ga at +3, Mg at +2), so no cation dopes them, and they have no carriers. A learned potential cooled each from a melt, at 30 K/ps from 1,900 to 700 K, at no pressure. Its cations began mixed at random, and cells so small can't show whether they would separate. r²SCAN relaxed the cells to zero pressure, though a cube keeps a shear stress, mostly of 1 to 2 GPa, and aged them: it put a vacancy (neutral, and +2) or a proton at each O, or a hydride beside each metal atom, relaxed, undid that and relaxed again, and kept forms that were over 0.04 eV lower with no O–O or metal–metal bond. A wider search can still find lower ones. A sputtered or ALD film isn't made so, and its structure may differ.", "known_errors": "A random sample of defects was repeated, across some tens of amorphous oxides of In or Sn with various other cations. At the same structures, 34 r²SCAN levels differed in VASP by 0.03 eV, and 70 formation energies by 0.05 (root mean squares; 2 and 4% of the gap). From each method's conduction edge, 136 levels lay on average 0.53 eV higher in r²SCAN than in the RPA with G₀W₀'s edge, and 0.38 higher in HSE06 (20 and 14% of G₀W₀'s gap). DD-PBE0's and HISS's differed from the RPA's by 2 and 4% of it (root mean squares), though their gaps are 19 and 23% wider. None of those was a one-electron level, or that of a hydroxyl's own search. At 16 sites in ten oxides with other cations than In, Ga and Zn, about 50% more starts were added to r²SCAN's search for a hydroxyl at −1. Fourteen kept their energy within 0.05 eV. One came out 0.09 eV higher, and one 0.74 lower, which lowers its level by about a third of r²SCAN's gap. The following tests are of the same methods in amorphous In–Ga–Zn oxides. At 34 sites r²SCAN's search was repeated with twice the effort and another seed. Of their 60 forms, 49 kept their energy within 0.05 eV. Seven came out lower, by up to 0.4 eV (about 30% of r²SCAN's gap), and four higher, by up to 0.75. Forms in five compositions were relaxed again in cells eight times as large, in r²SCAN at the lower cutoff and with no new search. Some bare vacancies then gave their electrons to the band, and fell by 0.4 to 1.5 eV (30% of r²SCAN's gap or more), so the small cell can hold forms that a film wouldn't. They were all three neutral ones whose filled level lay within 0.3 eV of the conduction edge, three of 13 from there to 0.7, and seven of nine at +1 within 0.6, but none of 13 deeper forms. With electrons kept at the defect, 39 levels moved by 0.05 eV (root mean square; 4% of that gap), and 81 formation energies by 0.06, but 20 others, in which more than five atoms move over 0.5 Å, by 0.18 (15%). Those tests were made before the hydroxyl was searched at −1. With about twice the starts its energy stayed within 0.05 eV at 17 of 24 sites, fell at six, by up to 0.3 eV (about 25% of r²SCAN's gap), and rose at one, by 0.4. A site then also starts from the whole cell's other minima, which lowered about one in eight, by a median of 0.3 eV and up to 1.2. Others may be missed by as much. In cells eight times as large, 20 forms with two electrons trapped beside one H were relaxed again too. Five of the nine whose filled level lay over r²SCAN's conduction edge or within 0.3 eV of it gave them to the band, but none of 11 deeper ones. With their electrons kept, their levels moved by 0.05 eV (root mean square; 3% of r²SCAN's gap). With the hydroxyl, 13 r²SCAN levels differed in VASP by 0.02 eV (2% of the gap), and 11 lay on average 0.57 eV over the RPA's, HSE06's 0.36 over, DD-PBE0's 0.04 under and HISS's 0.06 over (19, 12, 1 and 2% of G₀W₀'s gap). The correction for images puts its whole charge at the H, which by a model of two point charges lowers its level by about 0.02 eV.", "lab_check": "Nothing that this method gives for defects in this film has been checked against measurements. Against six measured amorphous oxides with Sn or Mg, HSE06's gaps were on average 31% too narrow, and HISS's and DD-PBE0's 12 and 15% off (root mean squares). What follows is of the same method in oxides of In, Ga and Zn alone. We found no measured thermodynamic level or formation energy of this defect in an amorphous film, so those and their trends with composition are unchecked. r²SCAN and HSE06 make H a shallow donor in crystalline ZnO, In₂O₃ and β-Ga₂O₃, as H or muonium is observed to be, while DD-PBE0 and HISS put its (+1/−1) level 0.3 eV under β-Ga₂O₃'s conduction edge. In dense amorphous InGaZnO₄ each method makes the lowest H⁺ stabler than the lowest H⁻ up to the conduction edge, in all eight cells, and in HSE06 no neutral atom was stable at any of 58 sites, as measured carriers and muons imply. A hydroxyl beside two trapped electrons, which was searched after that check, is stabler than the cell's lowest H⁺ at the edge in one of them in DD-PBE0 and HISS, and in none in r²SCAN or HSE06. With no bar set, H⁻'s filled level there (at the 50 or so sites where it stood out from the valence band) was on average 27% shallower in HSE06 than a measured state that grows with H but may be OH's, and 3 to 6% deeper in HISS and DD-PBE0. Five of hydrogen's harmonic wavenumbers in crystalline ZnO and In₂O₃ were 5.3% from measured ones in r²SCAN (root mean square, with the stretches' anharmonicity taken out), which just misses our bar of 5%. HSE06's gap of amorphous InGaZnO₄ is 21% under measured ones, and DD-PBE0's and HISS's are 8 to 9% over.", "cell": {"atoms": "In22 Ga22 Mg22 O88", "side_Å": 12.51, "film's_density_g/cm³": 5.2}, "site": "cell 5, site 130, an O that was chosen at random, apart from its cell's others", "cell's_gap_eV": {"r²SCAN": 1.87, "HSE06": 2.89, "DD-PBE0": 4.07, "HISS": 3.83, "HSE06, relaxed": 2.95}, "calculated_static_permittivity_in_the_correction": 12.0, "charges": [{"charge": "+1", "starting_structures": "54, of which 12 went to another place or bonding", "hydrogen_is": "a hydroxyl", "hydrogen": [{"nearest_O_Å": 0.975, "next_O_Å": 2.32, "between_those_O_Å": 2.8, "nearest_O's_metals": "Ga at 1.98 Å (5 O), In at 2.15 Å (5 O), Mg at 2.23 Å (6 O)", "Bader_charge_e": 0.6}], "from_the_chosen_site_Å": 2.3, "film's_change": {"furthest_move": "In by 1.63 Å", "move_over_0.5_Å": "1 In, 2 Mg and 4 O", "bonds_broken": "4 In–O and 3 Mg–O", "bonds_made": "2 In–O and 3 Mg–O"}, "atoms_within_3.5_Å_xyz": "H 0.00 0.00 0.00; O 0.40 0.74 -0.49; O -1.98 -0.64 -1.03; O -0.80 -1.77 1.32; O 2.01 -0.09 1.22; Ga 2.31 0.26 -0.75; In -1.08 1.03 -2.02; Mg 1.38 1.87 1.16; In -1.84 -0.17 2.30; O -0.73 1.67 2.33; Mg -1.61 -2.53 -0.36; O -1.82 2.60 -0.85; O 2.24 0.34 -2.60", "H's_wavenumbers_cm⁻¹": [3586, 961, 859], "formation_energy_eV": {"r²SCAN": -0.32, "HSE06": -0.21, "DD-PBE0": 0.25, "HISS": 0.05, "HSE06, relaxed": -0.18}, "of_which_the_images'_correction_in_r²SCAN_eV": 0.09}, {"charge": "0", "searched_without": "any start from the hydroxyl beside trapped electrons, which with one electron may be a form too, and the lowest", "starting_structures": "2, of which 1 gave electrons to the conduction band", "hydrogen_is": "a hydroxyl", "hydrogen": [{"nearest_O_Å": 0.971, "next_O_Å": 2.37, "between_those_O_Å": 2.76, "nearest_O's_metals": "In at 2.13 Å (5 O), Mg at 2.16 Å (5 O), Mg at 2.34 Å (5 O), Mg at 2.39 Å (5 O)", "Bader_charge_e": 0.57}], "trapped_electrons": {"of_the_highest_filled_level": "Ga with 3 O has 32% (and gains 0.56 e)"}, "from_the_chosen_site_Å": 4.21, "film's_change": {"furthest_move": "O by 1.30 Å", "move_over_0.5_Å": "3 O and 1 Mg", "bonds_broken": "1 Ga–O and 2 Mg–O", "bonds_made": "3 Mg–O"}, "trapped_electrons'_Kohn–Sham_level_eV": {"r²SCAN": -0.47, "HSE06": -0.97, "DD-PBE0": -1.99, "HISS": -1.49, "HSE06, relaxed": -0.98}, "formation_energy_eV": {"r²SCAN": 1.38, "HSE06": 1.41, "DD-PBE0": 1.42, "HISS": 1.51, "HSE06, relaxed": 1.41}}, {"charge": "−1", "searched_as": "H⁻ on metal", "starting_structures": "45, of which 9 went to another place or bonding and 4 gave electrons to the conduction band", "hydrogen_is": "H on metal", "hydrogen": [{"nearest_O_Å": 2.473, "its_metals": "Ga at 1.58 Å (3 O), In at 2.23 Å (5 O)", "Bader_charge_e": -0.48}], "from_the_chosen_site_Å": 3.0, "film's_change": {"furthest_move": "O by 1.59 Å", "move_over_0.5_Å": "4 O and 1 Mg", "bonds_broken": "1 Ga–O and 2 Mg–O", "bonds_made": "3 Mg–O"}, "atoms_within_3.5_Å_xyz": "H 0.00 0.00 0.00; Ga 1.48 0.45 -0.33; In -1.90 0.97 0.67; Mg -1.07 -1.74 1.36; O -1.00 0.07 2.26; O 1.45 0.90 -2.08; O -0.74 -2.54 -0.49; O 2.53 -1.11 -0.24; O 2.04 1.94 0.54; O -2.46 0.82 -1.32; Mg 1.22 -2.63 -0.70; In -2.27 -1.36 -1.51; O -2.87 -1.17 0.51; O 0.76 -1.96 2.43", "H's_wavenumbers_cm⁻¹": [1851, 686, 651], "formation_energy_eV": {"r²SCAN": 1.2, "HSE06": 1.08, "DD-PBE0": 0.58, "HISS": 0.74, "HSE06, relaxed": 1.04}, "of_which_the_images'_correction_in_r²SCAN_eV": 0.11, "a_lower_form_one_hop_away": {"hop": "from H on metal to a hydroxyl", "barrier_in_r²SCAN_eV": 0.74, "formation_energy_eV": {"r²SCAN": 0.94, "HSE06": 0.72, "DD-PBE0": 0.26, "HISS": 0.52, "HSE06, relaxed": 0.69}}, "to_add_for_a_free_energy_eV": {"for its H, against 0.05 bar of H₂": {"100 °C": 0.31}}}, {"charge": "−1", "searched_as": "a hydroxyl beside two trapped electrons", "starting_structures": "78, of which 31 went to another place or bonding, 8 gave electrons to the conduction band and 7 trapped their charge elsewhere in the film", "hydrogen_is": "a hydroxyl", "hydrogen": [{"nearest_O_Å": 0.996, "next_O_Å": 1.7, "between_those_O_Å": 2.65, "nearest_O's_metals": "Mg at 1.99 Å (5 O), In at 2.23 Å (5 O), In at 2.26 Å (6 O)", "Bader_charge_e": 0.63}], "trapped_electrons": {"of_the_highest_filled_level": "In with 3 O has 39% (and gains 1.01 e)"}, "from_the_chosen_site_Å": 2.95, "film's_change": {"furthest_move": "In by 1.56 Å", "move_over_0.5_Å": "1 In, 1 O and 2 Mg", "bonds_broken": "2 In–O and 1 Mg–O", "bonds_made": "2 Mg–O"}, "atoms_within_3.5_Å_xyz": "H 0.00 0.00 0.00; O 0.97 -0.18 -0.16; O -1.41 0.87 0.38; Ga -0.55 1.23 1.94; In 1.87 1.86 -0.32; In 1.20 -0.66 -2.36; O -1.69 -1.86 1.09; O -1.02 -0.60 -2.60; O 1.04 1.54 -2.20; Mg 2.68 -1.00 0.46; O 0.84 2.44 1.46; In -1.76 -2.33 -1.02; O -0.14 0.01 3.19; Mg -3.04 -0.26 1.16; In -1.64 1.38 -2.49; O 1.84 -2.34 1.63", "H's_wavenumbers_cm⁻¹": [3068, 1160, 861], "trapped_electrons'_Kohn–Sham_level_eV": {"r²SCAN": -0.19, "HSE06": -0.64, "DD-PBE0": -1.59, "HISS": -0.98, "HSE06, relaxed": -0.79}, "formation_energy_eV": {"r²SCAN": 0.61, "HSE06": 0.49, "DD-PBE0": 0.09, "HISS": 0.45, "HSE06, relaxed": 0.44}, "of_which_the_images'_correction_in_r²SCAN_eV": 0.11, "relaxed_at_+1,_in_r²SCAN_at_the_lower_cutoff": {"over_the_form_given_at_+1_eV": 0.34, "film's_furthest_atom_from_its_first_place_Å": 0.97}}], "level_(+1/−1)_from_the_conduction_edge_eV": {"r²SCAN": 0.47, "HSE06": 0.35, "DD-PBE0": -0.08, "HISS": 0.2, "HSE06, relaxed": 0.31}, "that_level_with_each_form_at_−1_eV": {"searched as H⁻ on metal": {"r²SCAN": 0.76, "HSE06": 0.64, "DD-PBE0": 0.17, "HISS": 0.34, "HSE06, relaxed": 0.61}, "searched as a hydroxyl beside two trapped electrons": {"r²SCAN": 0.47, "HSE06": 0.35, "DD-PBE0": -0.08, "HISS": 0.2, "HSE06, relaxed": 0.31}}, "that_level_with_the_lower_forms_one_hop_away_eV": {"r²SCAN": 0.47, "HSE06": 0.35, "DD-PBE0": -0.08, "HISS": 0.2, "HSE06, relaxed": 0.31}, "stable_charge_at_the_conduction_edge,_before_any_hop": {"r²SCAN": "+1", "HSE06": "+1", "DD-PBE0": "−1", "HISS": "+1", "HSE06, relaxed": "+1"}, "those_methods_agree_on_it": false, "repeats": [{"method": "Exact exchange with RPA correlation in our DFT code, on r²SCAN's orbitals, with a screening cutoff of 200 eV and at the same k-point and structures. The program warns of so coarse a mesh, but in one InGaZnO₄ cell a 2×2×2 one moved a level and two barriers by under 0.01 eV (about 1% of a barrier). The gap and the edge are G₀W₀'s, on r²SCAN, with a 2×2×2 mesh and a screening cutoff of 100 eV, and the images' correction is r²SCAN's.", "cell's_gap_eV": 3.54, "level_(+1/−1)_with_the_first_form_at_−1,_from_the_conduction_edge_eV": 0.09}], "notes": ["At charge +1, the film doesn't go back once the defect is undone, but in r²SCAN stays 0.38 eV over where it began.", "At charge 0, in r²SCAN, the highest filled level lies over the conduction edge or within 0.6 eV of it, so in a larger cell the band may take its electrons.", "In the first form at −1, the film doesn't go back once the defect is undone, but in r²SCAN stays 0.28 eV over where it began.", "In the second form at −1, in r²SCAN, the highest filled level lies over the conduction edge or within 0.3 eV of it, so in a larger cell the band may take its electrons.", "In the second form at −1, the film doesn't go back once the defect is undone, but in r²SCAN stays 0.08 eV over where it began."], "note_on_the_runs": "A run of rough relaxations has up to four, with the time of all and the steps of the longest.", "run_times": ["rough r²SCAN relaxations of a search, in our DFT code, 55 runs (154 to 155 atoms): 84 to 1,692 s each on 4 vCPUs (AMD EPYC, Intel Xeon).", "relaxations with a learned potential, and not DFT, 2 runs (155 atoms): 8 to 9 s each on one shared H100.", "r²SCAN relaxation and single point, in our DFT code, 8 runs (154 to 155 atoms): 129 to 380 s each on 8 vCPUs (AMD EPYC, Intel Xeon).", "single points in HSE06, DD-PBE0, HISS, with the search for lower states, in our DFT code, 5 runs (154 to 155 atoms): 36 to 122 s each on one H100.", "HSE06 relaxation and single point, in our DFT code, 5 runs (154 to 155 atoms): 20 to 60 s each on one H100.", "r²SCAN force constants by finite differences, in our DFT code, 3 runs (155 atoms): 196 to 689 s each on 8 vCPUs (AMD EPYC, Intel Xeon).", "the molecule H₂ in each method, in our DFT code (2 atoms): 104 s on 8 vCPUs (AMD EPYC).", "single point with r²SCAN, then GW, in our DFT code (154 atoms): 34 s on one H100.", "single point with r²SCAN, then the RPA, in our DFT code, 2 runs (155 atoms): 76 to 81 s each on one H100.", "single points in r²SCAN, HSE06, DD-PBE0, HISS, with the search for lower states, in our DFT code (154 atoms): 167 s on one H100.", "single points in HSE06, with the search for lower states, in our DFT code (154 atoms): 32 s on one H100."]}